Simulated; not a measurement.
{"formula": "Na3Pm2YSe6", "space_group": "C2/m", "property": "band gap", "method": {"name": "HSE06, without phonons or spin–orbit coupling", "program": "our DFT code", "known_error": "In our tests on six semiconductors with 4f electrons in the core, HSE06's gap was narrower than the measured one, mostly an edge of absorption, by 0.35 eV on average and by up to 0.6."}, "notes": ["Real 4f levels can lie within the gap, and absorb light below it.", "Coordinates of k are in the reciprocal axes of the conventional cell.", "The remaining notes are on the crystal's structure and ground state.", "Pm is calculated as trivalent, with its 4f electrons held in the core, so their moment and levels are left out. Its PAW file is pslibrary's, regenerated with an added f projector that was set by agreement with VASP."], "values": {"band_gap_eV": 2.57, "gap_type": "indirect", "valence_top_at": "Γ", "conduction_bottom_at": "zone-boundary point k = (0, 1, 0)", "least_direct_gap_eV": 3.0, "least_direct_gap_at": "zone-boundary point k = (0.5, 0.5, −0.5)"}, "structure": {"cell": {"a": 7.244, "b": 12.549, "c": 7.286, "beta": 109.36}, "sites": [["Na", "2a", 0, 0, 0], ["Na", "4g", 0, 0.3326, 0], ["Pm", "4h", 0, 0.1665, 0.5], ["Y", "2d", 0, 0.5, 0.5], ["Se", "4i", 0.2517, 0, 0.7367], ["Se", "8j", 0.2427, 0.3363, 0.7371]], "relaxed_in": "r²SCAN+rVV10", "starting_structure": "a calculated one from the Alexandria database"}, "ground_state": {"method": "r²SCAN+rVV10", "program": "our DFT code", "energy_above_hull_meV_per_atom": 2, "band_gap_eV": 2.12, "magnetic_order_without_4f_moments": "none"}, "run_times": {"this_property": ["Our DFT code, HSE06 single point with band energies (12 atoms, 36 k-points, bands at 4 k-points): 2.2 min on 16 vCPUs (Intel Xeon)."]}}